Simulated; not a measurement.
{"material": "amorphous Ca₀.₇Si₀.₃O₁.₃ on 4H-SiC", "family": "amorphous insulators on GaN and silicon carbide", "design": {"channel": "4H-SiC", "host": "Ca", "guest": "Si", "share": 0.3, "nitrogen": 0}, "what": "one periodic stack of amorphous Ca₀.₇Si₀.₃O₁.₃ and 4H-SiC(0001), with two interfaces", "formula": "Ca32C120H24O72Si134", "method": "Quenched from the melt with the learned potential PET-MAD, and partly relaxed in r²SCAN with the channel's inner planes held. The barriers use this stack's line-up, HSE06 edges for the channel, and dielectric-dependent PBE0 edges for the vibrating glass. The channel is two mirrored halves, whose backs are capped with hydrogen and face each other across a gap.", "check_against_measurements": {"summary": "Barriers for holes were compared with 18 photoemission values from three groups, mostly of simple oxides on GaN. A change of insulator within one group's values was 0.63 eV off, against 1.03 eV for predicting no change, but among the metal oxides alone it was hardly better than predicting no change. Barriers for electrons failed the same check (1.6 eV off, no better than no change), and oxynitrides, the interface's own dipole and the other properties are unchecked.", "properties": {"barrier for holes": {"bar": "missed, with an error in a change of 0.63 eV, where 0.5 was allowed and predicting no change gives 1.03", "least_change_taken_as_resolved": "0.65 eV"}}, "failed": {"barrier for electrons": "an error in a change of 1.63 eV, against a bar of 0.50 and 1.60 for predicting no change"}}, "known_limit": "Against 12 measured cases on GaN and SiC, ten of this method's conduction edges were within about 0.8 eV, as often high as low. MgO's was about 3 eV too low, and that of an oxide of Al and Ti 1.5 eV too high. So a change in the barrier for electrons between insulators was no better than predicting none.", "caveats": ["By our own rule, a cell is partly crystallised if its cations' strongest Bragg peak is over half a perfect crystal's. Glassy ones have 0.15 to 0.4 of it, and some lie between.", "The hybrid's gaps of these glasses can miss those of real films by about 2 eV either way. Silica's is 9.9 eV against a measured 8.9 (Afanas'ev and Stesmans, 2000), and MgO's barriers on GaN are 2.3 eV for holes and 0.1 for electrons, against a measured 1.2 and 2.8 (Supardan and colleagues, 2019)."], "quench_ps": 13.8, "partly_crystallised": false, "strongest_bragg_peak_of_the_cations": 0.191, "barriers_ev": {"electrons": 0.365, "holes": 2.836}, "r2scan_gap_at_one_k_point_ev": 2.006, "largest_force_left_ev_angstrom": 0.083, "structure_from_learned_potential": {"lattice_angstrom": [[9.228, 5.328, 0.0], [-9.228, 5.328, 0.0], [0.0, 0.0, 49.094]], "sites_fractional": [["Si", 0.9988, 0.502, 0.5602], ["Si", 0.1671, 0.8369, 0.5579], ["Si", 0.0005, 0.0028, 0.5561], ["Si", 0.1664, 0.3345, 0.5557], ["Si", 0.3333, 0.6672, 0.5611], ["Si", 0.334, 0.168, 0.5573], ["Si", 0.4982, 0.5032, 0.5596], ["Si", 0.6753, 0.8384, 0.5591], ["Si", 0.4998, 0.9995, 0.5602], ["Si", 0.6628, 0.3313, 0.5585], ["Si", 0.8305, 0.6653, 0.5587], ["Si", 0.8323, 0.1683, 0.5603], ["C", 0.1671, 0.6674, 0.5468], ["C", 0.3354, 0.0022, 0.5455], ["C", 0.1674, 0.1674, 0.5439], ["C", 0.3328, 0.5029, 0.5458], ["C", 0.5014, 0.8328, 0.5472], ["C", 0.4985, 0.3361, 0.5457], ["C", 0.6659, 0.6673, 0.5457], ["C", 0.8361, 0.0055, 0.5452], ["C", 0.6658, 0.1657, 0.5461], ["C", 0.8326, 0.4994, 0.5462], ["C", 0.9978, 0.8338, 0.5455], ["C", 0.9984, 0.3354, 0.5464], ["Si", 0.1668, 0.6663, 0.5077], ["Si", 0.3344, 0.0006, 0.5071], ["Si", 0.1669, 0.1666, 0.5061], ["Si", 0.3338, 0.5014, 0.5072], ["Si", 0.4999, 0.833, 0.508], ["Si", 0.4999, 0.334, 0.5072], ["Si", 0.6662, 0.6665, 0.5073], ["Si", 0.8334, 0.0011, 0.5069], ["Si", 0.6664, 0.166, 0.5076], ["Si", 0.8334, 0.4998, 0.5074], ["Si", 0.9992, 0.8331, 0.5069], ["Si", 0.9989, 0.3338, 0.5073], ["C", 0.1667, 0.5, 0.4942], ["C", 0.3333, 0.8333, 0.4942], ["C", 0.1667, 1.0, 0.4942], ["C", 0.3333, 0.3333, 0.4942], ["C", 0.5, 0.6667, 0.4942], ["C", 0.5, 0.1667, 0.4942], ["C", 0.6667, 0.5, 0.4942], ["C", 0.8333, 0.8333, 0.4942], ["C", 0.6667, 1.0, 0.4942], ["C", 0.8333, 0.3333, 0.4942], ["C", 0.0, 0.6667, 0.4942], ["C", 0.0, 0.1667, 0.4942], ["Si", 0.1667, 0.5, 0.4556], ["Si", 0.3333, 0.8333, 0.4556], ["Si", 0.1667, 1.0, 0.4556], ["Si", 0.3333, 0.3333, 0.4556], ["Si", 0.5, 0.6667, 0.4556], ["Si", 0.5, 0.1667, 0.4556], ["Si", 0.6667, 0.5, 0.4556], ["Si", 0.8333, 0.8333, 0.4556], ["Si", 0.6667, 1.0, 0.4556], ["Si", 0.8333, 0.3333, 0.4556], ["Si", 0.0, 0.6667, 0.4556], ["Si", 0.0, 0.1667, 0.4556], ["C", 0.1667, 0.6667, 0.4428], ["C", 0.3333, 0.0, 0.4428], ["C", 0.1667, 0.1667, 0.4428], ["C", 0.3333, 0.5, 0.4428], ["C", 0.5, 0.8333, 0.4428], ["C", 0.5, 0.3333, 0.4428], ["C", 0.6667, 0.6667, 0.4428], ["C", 0.8333, 0.0, 0.4428], ["C", 0.6667, 0.1667, 0.4428], ["C", 0.8333, 0.5, 0.4428], ["C", 0.0, 0.8333, 0.4428], ["C", 0.0, 0.3333, 0.4428], ["Si", 0.1667, 0.6667, 0.4043], ["Si", 0.3333, 0.0, 0.4043], ["Si", 0.1667, 0.1667, 0.4043], ["Si", 0.3333, 0.5, 0.4043], ["Si", 0.5, 0.8333, 0.4043], ["Si", 0.5, 0.3333, 0.4043], ["Si", 0.6667, 0.6667, 0.4043], ["Si", 0.8333, 0.0, 0.4043], ["Si", 0.6667, 0.1667, 0.4043], ["Si", 0.8333, 0.5, 0.4043], ["Si", 0.0, 0.8333, 0.4043], ["Si", 0.0, 0.3333, 0.4043], ["C", 1.0, 0.5, 0.3916], ["C", 0.1667, 0.8333, 0.3916], ["C", 0.0, 0.0, 0.3916], ["C", 0.1667, 0.3333, 0.3916], ["C", 0.3333, 0.6667, 0.3916], ["C", 0.3333, 0.1667, 0.3916], ["C", 0.5, 0.5, 0.3916], ["C", 0.6667, 0.8333, 0.3916], ["C", 0.5, 1.0, 0.3916], ["C", 0.6667, 0.3333, 0.3916], ["C", 0.8333, 0.6667, 0.3916], ["C", 0.8333, 0.1667, 0.3916], ["Si", 1.0, 0.5, 0.3531], ["Si", 0.1667, 0.8333, 0.3531], ["Si", 0.0, 0.0, 0.3531], ["Si", 0.1667, 0.3333, 0.3531], ["Si", 0.3333, 0.6667, 0.3531], ["Si", 0.3333, 0.1667, 0.3531], ["Si", 0.5, 0.5, 0.3531], ["Si", 0.6667, 0.8333, 0.3531], ["Si", 0.5, 1.0, 0.3531], ["Si", 0.6667, 0.3333, 0.3531], ["Si", 0.8333, 0.6667, 0.3531], ["Si", 0.8333, 0.1667, 0.3531], ["C", 0.1667, 0.6667, 0.3402], ["C", 0.3333, 0.0, 0.3402], ["C", 0.1667, 0.1667, 0.3402], ["C", 0.3333, 0.5, 0.3402], ["C", 0.5, 0.8333, 0.3402], ["C", 0.5, 0.3333, 0.3402], ["C", 0.6667, 0.6667, 0.3402], ["C", 0.8333, 0.0, 0.3402], ["C", 0.6667, 0.1667, 0.3402], ["C", 0.8333, 0.5, 0.3402], ["C", 0.0, 0.8333, 0.3402], ["C", 0.0, 0.3333, 0.3402], ["H", 0.1667, 0.6667, 0.3184], ["H", 0.3333, 0.0, 0.3184], ["H", 0.1667, 0.1667, 0.3184], ["H", 0.3333, 0.5, 0.3184], ["H", 0.5, 0.8333, 0.3184], ["H", 0.5, 0.3333, 0.3184], ["H", 0.6667, 0.6667, 0.3184], ["H", 0.8333, 0.0, 0.3184], ["H", 0.6667, 0.1667, 0.3184], ["H", 0.8333, 0.5, 0.3184], ["H", 0.0, 0.8333, 0.3184], ["H", 0.0, 0.3333, 0.3184], ["Si", 0.0003, 0.4971, 0.0007], ["Si", 0.1654, 0.8358, 0.0026], ["Si", 0.9991, 0.0012, 0.0025], ["Si", 0.1712, 0.3395, 0.9988], ["Si", 0.331, 0.6717, 0.9998], ["Si", 0.3309, 0.1634, 0.0012], ["Si", 0.4962, 0.5012, 0.9999], ["Si", 0.662, 0.8321, 0.9993], ["Si", 0.5006, 0.0045, 0.9977], ["Si", 0.6746, 0.3394, 0.9984], ["Si", 0.8288, 0.663, 0.9991], ["Si", 0.8361, 0.1649, 0.9984], ["C", 0.1641, 0.6682, 0.0134], ["C", 0.3342, 0.0007, 0.0137], ["C", 0.1678, 0.1703, 0.013], ["C", 0.333, 0.5038, 0.0129], ["C", 0.4992, 0.8375, 0.0124], ["C", 0.5012, 0.3333, 0.0111], ["C", 0.6645, 0.6655, 0.0121], ["C", 0.8312, 0.9979, 0.0129], ["C", 0.6695, 0.1702, 0.0111], ["C", 0.8343, 0.5018, 0.0129], ["C", 0.9952, 0.8312, 0.0133], ["C", 0.0022, 0.3311, 0.0126], ["Si", 0.1664, 0.6669, 0.0516], ["Si", 0.3343, 0.0001, 0.0517], ["Si", 0.1669, 0.1681, 0.0515], ["Si", 0.3331, 0.5008, 0.0512], ["Si", 0.5, 0.8345, 0.0508], ["Si", 0.5007, 0.3333, 0.0508], ["Si", 0.6662, 0.6665, 0.0509], ["Si", 0.8325, 0.9997, 0.0512], ["Si", 0.6673, 0.1674, 0.0503], ["Si", 0.8331, 0.5001, 0.0512], ["Si", 0.9983, 0.832, 0.0517], ["Si", 0.0006, 0.3325, 0.051], ["C", 0.1667, 0.5, 0.064], ["C", 0.3333, 0.8333, 0.064], ["C", 0.1667, 1.0, 0.064], ["C", 0.3333, 0.3333, 0.064], ["C", 0.5, 0.6667, 0.064], ["C", 0.5, 0.1667, 0.064], ["C", 0.6667, 0.5, 0.064], ["C", 0.8333, 0.8333, 0.064], ["C", 0.6667, 1.0, 0.064], ["C", 0.8333, 0.3333, 0.064], ["C", 0.0, 0.6667, 0.064], ["C", 0.0, 0.1667, 0.064], ["Si", 0.1667, 0.5, 0.1026], ["Si", 0.3333, 0.8333, 0.1026], ["Si", 0.1667, 1.0, 0.1026], ["Si", 0.3333, 0.3333, 0.1026], ["Si", 0.5, 0.6667, 0.1026], ["Si", 0.5, 0.1667, 0.1026], ["Si", 0.6667, 0.5, 0.1026], ["Si", 0.8333, 0.8333, 0.1026], ["Si", 0.6667, 1.0, 0.1026], ["Si", 0.8333, 0.3333, 0.1026], ["Si", 0.0, 0.6667, 0.1026], ["Si", 0.0, 0.1667, 0.1026], ["C", 0.1667, 0.6667, 0.1154], ["C", 0.3333, 0.0, 0.1154], ["C", 0.1667, 0.1667, 0.1154], ["C", 0.3333, 0.5, 0.1154], ["C", 0.5, 0.8333, 0.1154], ["C", 0.5, 0.3333, 0.1154], ["C", 0.6667, 0.6667, 0.1154], ["C", 0.8333, 0.0, 0.1154], ["C", 0.6667, 0.1667, 0.1154], ["C", 0.8333, 0.5, 0.1154], ["C", 0.0, 0.8333, 0.1154], ["C", 0.0, 0.3333, 0.1154], ["Si", 0.1667, 0.6667, 0.1539], ["Si", 0.3333, 0.0, 0.1539], ["Si", 0.1667, 0.1667, 0.1539], ["Si", 0.3333, 0.5, 0.1539], ["Si", 0.5, 0.8333, 0.1539], ["Si", 0.5, 0.3333, 0.1539], ["Si", 0.6667, 0.6667, 0.1539], ["Si", 0.8333, 0.0, 0.1539], ["Si", 0.6667, 0.1667, 0.1539], ["Si", 0.8333, 0.5, 0.1539], ["Si", 0.0, 0.8333, 0.1539], ["Si", 0.0, 0.3333, 0.1539], ["C", 1.0, 0.5, 0.1666], ["C", 0.1667, 0.8333, 0.1666], ["C", 0.0, 0.0, 0.1666], ["C", 0.1667, 0.3333, 0.1666], ["C", 0.3333, 0.6667, 0.1666], ["C", 0.3333, 0.1667, 0.1666], ["C", 0.5, 0.5, 0.1666], ["C", 0.6667, 0.8333, 0.1666], ["C", 0.5, 1.0, 0.1666], ["C", 0.6667, 0.3333, 0.1666], ["C", 0.8333, 0.6667, 0.1666], ["C", 0.8333, 0.1667, 0.1666], ["Si", 1.0, 0.5, 0.2051], ["Si", 0.1667, 0.8333, 0.2051], ["Si", 0.0, 0.0, 0.2051], ["Si", 0.1667, 0.3333, 0.2051], ["Si", 0.3333, 0.6667, 0.2051], ["Si", 0.3333, 0.1667, 0.2051], ["Si", 0.5, 0.5, 0.2051], ["Si", 0.6667, 0.8333, 0.2051], ["Si", 0.5, 1.0, 0.2051], ["Si", 0.6667, 0.3333, 0.2051], ["Si", 0.8333, 0.6667, 0.2051], ["Si", 0.8333, 0.1667, 0.2051], ["C", 0.1667, 0.6667, 0.218], ["C", 0.3333, 0.0, 0.218], ["C", 0.1667, 0.1667, 0.218], ["C", 0.3333, 0.5, 0.218], ["C", 0.5, 0.8333, 0.218], ["C", 0.5, 0.3333, 0.218], ["C", 0.6667, 0.6667, 0.218], ["C", 0.8333, 0.0, 0.218], ["C", 0.6667, 0.1667, 0.218], ["C", 0.8333, 0.5, 0.218], ["C", 0.0, 0.8333, 0.218], ["C", 0.0, 0.3333, 0.218], ["H", 0.1667, 0.6667, 0.2398], ["H", 0.3333, 0.0, 0.2398], ["H", 0.1667, 0.1667, 0.2398], ["H", 0.3333, 0.5, 0.2398], ["H", 0.5, 0.8333, 0.2398], ["H", 0.5, 0.3333, 0.2398], ["H", 0.6667, 0.6667, 0.2398], ["H", 0.8333, 0.0, 0.2398], ["H", 0.6667, 0.1667, 0.2398], ["H", 0.8333, 0.5, 0.2398], ["H", 0.0, 0.8333, 0.2398], ["H", 0.0, 0.3333, 0.2398], ["O", 0.7096, 0.8553, 0.5916], ["Ca", 0.5428, 0.7248, 0.6188], ["O", 0.6311, 0.9099, 0.649], ["O", 0.1678, 0.3137, 0.5894], ["O", 0.73, 0.0829, 0.861], ["O", 0.3699, 0.5525, 0.9225], ["O", 0.6475, 0.3239, 0.5913], ["Ca", 0.1296, 0.6718, 0.9434], ["O", 0.0879, 0.456, 0.6435], ["Ca", 0.8431, 0.0195, 0.6255], ["O", 0.0509, 0.6748, 0.6383], ["O", 0.6556, 0.8289, 0.9665], ["Ca", 0.4833, 0.8306, 0.9391], ["O", 0.3154, 0.0559, 0.7664], ["O", 0.999, 0.4859, 0.9685], ["O", 0.7557, 0.6583, 0.8114], ["O", 0.9018, 0.1384, 0.9063], ["Ca", 0.8341, 0.9672, 0.9399], ["O", 0.5236, 0.1531, 0.6787], ["Ca", 0.4603, 0.238, 0.8033], ["Si", 0.2683, 0.5757, 0.8997], ["O", 0.822, 0.5959, 0.7524], ["Si", 0.7388, 0.0866, 0.8941], ["Ca", 0.5086, 0.2102, 0.9343], ["O", 0.7968, 0.4095, 0.7917], ["Ca", 0.52, 0.3839, 0.6797], ["Si", 0.1575, 0.9975, 0.9547], ["O", 0.599, 0.0233, 0.7395], ["Si", 0.7615, 0.5146, 0.9419], ["O", 0.3378, 0.3014, 0.9249], ["O", 0.0399, 0.0185, 0.7797], ["Ca", 0.7065, 0.2648, 0.8408], ["O", 0.9877, 0.5976, 0.7099], ["O", 0.3166, 0.6766, 0.9674], ["O", 0.4925, 0.5102, 0.5928], ["O", 0.1398, 0.5958, 0.8393], ["O", 0.6731, 0.3113, 0.7452], ["O", 0.377, 0.7742, 0.7538], ["O", 0.2879, 0.937, 0.7035], ["O", 0.4281, 0.7418, 0.8253], ["Si", 0.1696, 0.1716, 0.6024], ["Ca", 0.933, 0.3913, 0.6801], ["Ca", 0.9961, 0.8288, 0.617], ["O", 0.8453, 0.1538, 0.9658], ["Si", 0.346, 0.4233, 0.945], ["O", 0.2777, 0.729, 0.906], ["Si", 0.7092, 0.5675, 0.8403], ["O", 0.3458, 0.5856, 0.8697], ["Ca", 0.7347, 0.1776, 0.7724], ["O", 0.2617, 0.9721, 0.6519], ["O", 0.1974, 0.3531, 0.9647], ["O", 0.4929, 0.9945, 0.5934], ["O", 0.5287, 0.549, 0.6508], ["O", 0.8284, 0.6624, 0.5918], ["Ca", 0.5949, 0.8214, 0.8612], ["Ca", 0.1597, 0.2203, 0.8282], ["O", 0.1562, 0.1935, 0.6341], ["O", 0.5788, 0.1139, 0.8063], ["Ca", 0.4605, 0.1317, 0.7315], ["Ca", 0.9726, 0.6215, 0.8103], ["O", 0.6354, 0.8247, 0.7682], ["Ca", 0.4697, 0.4334, 0.8826], ["O", 0.6947, 0.3643, 0.9641], ["Si", 0.9885, 0.509, 0.6271], ["O", 0.1594, 0.857, 0.9687], ["O", 0.3114, 0.1687, 0.5913], ["O", 0.6502, 0.6456, 0.8609], ["O", 0.8488, 0.5515, 0.8506], ["Ca", 0.52, 0.6109, 0.7953], ["O", 0.9315, 0.8055, 0.7188], ["Si", 0.2889, 0.5906, 0.8369], ["O", 0.9986, 0.5007, 0.594], ["Si", 0.344, 0.0596, 0.6789], ["O", 0.5601, 0.436, 0.7757], ["O", 0.0181, 0.0013, 0.9687], ["O", 0.3327, 0.6617, 0.5951], ["Si", 0.1714, 0.9899, 0.7865], ["O", 0.7177, 0.5531, 0.6998], ["O", 0.5864, 0.8061, 0.7136], ["Ca", 0.6638, 0.495, 0.6175], ["O", 0.1235, 0.8148, 0.7851], ["O", 0.8887, 0.1697, 0.6824], ["O", 0.4938, 0.016, 0.9649], ["O", 0.5788, 0.394, 0.8393], ["O", 0.8222, 0.4104, 0.6398], ["Ca", 0.8484, 0.8255, 0.764], ["O", 0.286, 0.4629, 0.8184], ["Ca", 0.1832, 0.7855, 0.739], ["Ca", 0.6498, 0.0223, 0.6888], ["Si", 0.7075, 0.4381, 0.767], ["O", 0.9193, 0.885, 0.6569], ["O", 0.6469, 0.916, 0.9046], ["Si", 0.5461, 0.8485, 0.7429], ["O", 0.903, 0.5477, 0.9237], ["Ca", 0.3068, 0.8394, 0.62], ["O", 0.1663, 0.8466, 0.5904], ["O", 0.4808, 0.4925, 0.9665], ["O", 0.2534, 0.2606, 0.8663], ["O", 0.3064, 0.1365, 0.9675], ["O", 0.1015, 0.4522, 0.902], ["Ca", 0.0619, 0.7954, 0.6769], ["O", 0.2381, 0.0648, 0.8159], ["O", 0.8171, 0.6481, 0.965], ["O", 0.8303, 0.1668, 0.5935], ["O", 0.1327, 0.9834, 0.9231], ["O", 0.0216, 0.0257, 0.5912], ["O", 0.6824, 0.1897, 0.9074], ["Ca", 0.0172, 0.5962, 0.881], ["Ca", 0.9057, 0.3241, 0.9335], ["Ca", 0.1309, 0.1765, 0.9015], ["O", 0.6281, 0.4604, 0.9216], ["Ca", 0.3951, 0.8927, 0.7961], ["O", 0.3034, 0.1827, 0.6894], ["Ca", 0.6958, 0.7508, 0.6792], ["Ca", 0.2779, 0.4529, 0.6257], ["Si", 0.8582, 0.6298, 0.7191], ["Ca", 0.0604, 0.1107, 0.6763], ["Ca", 0.6603, 0.1739, 0.6191]]}, "structure_after_r2scan": {"lattice_angstrom": [[9.228, 5.328, 0.0], [-9.228, 5.328, 0.0], [0.0, 0.0, 49.094]], "sites_fractional": [["Si", 0.9991, 0.5009, 0.5598], ["Si", 0.1672, 0.8357, 0.5577], ["Si", 0.0001, 0.0013, 0.5558], ["Si", 0.1663, 0.3333, 0.5557], ["Si", 0.3333, 0.6662, 0.5606], ["Si", 0.334, 0.167, 0.557], ["Si", 0.4982, 0.5018, 0.5593], ["Si", 0.675, 0.8375, 0.5587], ["Si", 0.4998, 0.9988, 0.5598], ["Si", 0.663, 0.3309, 0.5582], ["Si", 0.8302, 0.6642, 0.5586], ["Si", 0.8327, 0.1673, 0.5598], ["C", 0.1669, 0.6667, 0.5467], ["C", 0.3352, 0.0013, 0.5454], ["C", 0.1671, 0.1665, 0.5439], ["C", 0.3325, 0.5015, 0.5458], ["C", 0.5016, 0.8323, 0.5471], ["C", 0.4986, 0.3351, 0.5456], ["C", 0.6658, 0.6666, 0.5456], ["C", 0.8359, 0.0043, 0.545], ["C", 0.666, 0.1653, 0.546], ["C", 0.8329, 0.4987, 0.5461], ["C", 0.9979, 0.8328, 0.5455], ["C", 0.999, 0.3347, 0.5463], ["Si", 0.1669, 0.6662, 0.5076], ["Si", 0.3343, 0.0005, 0.507], ["Si", 0.1668, 0.1664, 0.506], ["Si", 0.3337, 0.5011, 0.5071], ["Si", 0.5, 0.8328, 0.5079], ["Si", 0.4998, 0.3338, 0.5071], ["Si", 0.6662, 0.6663, 0.5073], ["Si", 0.8334, 0.0008, 0.5068], ["Si", 0.6665, 0.166, 0.5075], ["Si", 0.8334, 0.4996, 0.5074], ["Si", 0.9991, 0.8328, 0.5069], ["Si", 0.9991, 0.3337, 0.5073], ["C", 0.1667, 0.5, 0.4942], ["C", 0.3333, 0.8333, 0.4942], ["C", 0.1667, 1.0, 0.4942], ["C", 0.3333, 0.3333, 0.4942], ["C", 0.5, 0.6667, 0.4942], ["C", 0.5, 0.1667, 0.4942], ["C", 0.6667, 0.5, 0.4942], ["C", 0.8333, 0.8333, 0.4942], ["C", 0.6667, 1.0, 0.4942], ["C", 0.8333, 0.3333, 0.4942], ["C", 0.0, 0.6667, 0.4942], ["C", 0.0, 0.1667, 0.4942], ["Si", 0.1667, 0.5, 0.4556], ["Si", 0.3333, 0.8333, 0.4556], ["Si", 0.1667, 1.0, 0.4556], ["Si", 0.3333, 0.3333, 0.4556], ["Si", 0.5, 0.6667, 0.4556], ["Si", 0.5, 0.1667, 0.4556], ["Si", 0.6667, 0.5, 0.4556], ["Si", 0.8333, 0.8333, 0.4556], ["Si", 0.6667, 1.0, 0.4556], ["Si", 0.8333, 0.3333, 0.4556], ["Si", 0.0, 0.6667, 0.4556], ["Si", 0.0, 0.1667, 0.4556], ["C", 0.1667, 0.6667, 0.4428], ["C", 0.3333, 0.0, 0.4428], ["C", 0.1667, 0.1667, 0.4428], ["C", 0.3333, 0.5, 0.4428], ["C", 0.5, 0.8333, 0.4428], ["C", 0.5, 0.3333, 0.4428], ["C", 0.6667, 0.6667, 0.4428], ["C", 0.8333, 0.0, 0.4428], ["C", 0.6667, 0.1667, 0.4428], ["C", 0.8333, 0.5, 0.4428], ["C", 0.0, 0.8333, 0.4428], ["C", 0.0, 0.3333, 0.4428], ["Si", 0.1667, 0.6667, 0.4043], ["Si", 0.3333, 0.0, 0.4043], ["Si", 0.1667, 0.1667, 0.4043], ["Si", 0.3333, 0.5, 0.4043], ["Si", 0.5, 0.8333, 0.4043], ["Si", 0.5, 0.3333, 0.4043], ["Si", 0.6667, 0.6667, 0.4043], ["Si", 0.8333, 0.0, 0.4043], ["Si", 0.6667, 0.1667, 0.4043], ["Si", 0.8333, 0.5, 0.4043], ["Si", 0.0, 0.8333, 0.4043], ["Si", 0.0, 0.3333, 0.4043], ["C", 1.0, 0.5, 0.3916], ["C", 0.1667, 0.8333, 0.3916], ["C", 0.0, 0.0, 0.3916], ["C", 0.1667, 0.3333, 0.3916], ["C", 0.3333, 0.6667, 0.3916], ["C", 0.3333, 0.1667, 0.3916], ["C", 0.5, 0.5, 0.3916], ["C", 0.6667, 0.8333, 0.3916], ["C", 0.5, 1.0, 0.3916], ["C", 0.6667, 0.3333, 0.3916], ["C", 0.8333, 0.6667, 0.3916], ["C", 0.8333, 0.1667, 0.3916], ["Si", 1.0, 0.5, 0.3531], ["Si", 0.1667, 0.8333, 0.3531], ["Si", 0.0, 0.0, 0.3531], ["Si", 0.1667, 0.3333, 0.3531], ["Si", 0.3333, 0.6667, 0.3531], ["Si", 0.3333, 0.1667, 0.3531], ["Si", 0.5, 0.5, 0.3531], ["Si", 0.6667, 0.8333, 0.3531], ["Si", 0.5, 1.0, 0.3531], ["Si", 0.6667, 0.3333, 0.3531], ["Si", 0.8333, 0.6667, 0.3531], ["Si", 0.8333, 0.1667, 0.3531], ["C", 0.1667, 0.6667, 0.3402], ["C", 0.3333, 0.0, 0.3402], ["C", 0.1667, 0.1667, 0.3402], ["C", 0.3333, 0.5, 0.3402], ["C", 0.5, 0.8333, 0.3402], ["C", 0.5, 0.3333, 0.3402], ["C", 0.6667, 0.6667, 0.3402], ["C", 0.8333, 0.0, 0.3402], ["C", 0.6667, 0.1667, 0.3402], ["C", 0.8333, 0.5, 0.3402], ["C", 0.0, 0.8333, 0.3402], ["C", 0.0, 0.3333, 0.3402], ["H", 0.1667, 0.6667, 0.3184], ["H", 0.3333, 0.0, 0.3184], ["H", 0.1667, 0.1667, 0.3184], ["H", 0.3333, 0.5, 0.3184], ["H", 0.5, 0.8333, 0.3184], ["H", 0.5, 0.3333, 0.3184], ["H", 0.6667, 0.6667, 0.3184], ["H", 0.8333, 0.0, 0.3184], ["H", 0.6667, 0.1667, 0.3184], ["H", 0.8333, 0.5, 0.3184], ["H", 0.0, 0.8333, 0.3184], ["H", 0.0, 0.3333, 0.3184], ["Si", 0.9997, 0.4951, 0.0005], ["Si", 0.1656, 0.8347, 0.0027], ["Si", 0.9998, 0.9998, 0.0023], ["Si", 0.171, 0.3377, 0.9988], ["Si", 0.3305, 0.6694, 0.9998], ["Si", 0.3311, 0.1623, 0.0012], ["Si", 0.4962, 0.4995, 0.9999], ["Si", 0.6617, 0.8299, 0.9993], ["Si", 0.5001, 0.0029, 0.9976], ["Si", 0.6742, 0.3376, 0.9986], ["Si", 0.8294, 0.6615, 0.999], ["Si", 0.8355, 0.1632, 0.9982], ["C", 0.1637, 0.6666, 0.0132], ["C", 0.3344, 0.9997, 0.0136], ["C", 0.1677, 0.1691, 0.0129], ["C", 0.3331, 0.5023, 0.0128], ["C", 0.499, 0.8358, 0.0122], ["C", 0.5012, 0.3322, 0.011], ["C", 0.6648, 0.6639, 0.012], ["C", 0.8315, 0.9966, 0.0125], ["C", 0.6691, 0.1685, 0.0109], ["C", 0.8344, 0.5003, 0.0128], ["C", 0.9954, 0.8301, 0.0131], ["C", 0.0018, 0.3296, 0.0124], ["Si", 0.1662, 0.6666, 0.0515], ["Si", 0.3343, 0.9998, 0.0516], ["Si", 0.1668, 0.1678, 0.0515], ["Si", 0.3331, 0.5005, 0.0511], ["Si", 0.4998, 0.8342, 0.0507], ["Si", 0.5006, 0.3329, 0.0508], ["Si", 0.6662, 0.6661, 0.0509], ["Si", 0.8326, 0.9994, 0.0511], ["Si", 0.6672, 0.167, 0.0503], ["Si", 0.8332, 0.4999, 0.0512], ["Si", 0.998, 0.8317, 0.0516], ["Si", 0.0005, 0.3322, 0.0509], ["C", 0.1667, 0.5, 0.064], ["C", 0.3333, 0.8333, 0.064], ["C", 0.1667, 1.0, 0.064], ["C", 0.3333, 0.3333, 0.064], ["C", 0.5, 0.6667, 0.064], ["C", 0.5, 0.1667, 0.064], ["C", 0.6667, 0.5, 0.064], ["C", 0.8333, 0.8333, 0.064], ["C", 0.6667, 1.0, 0.064], ["C", 0.8333, 0.3333, 0.064], ["C", 0.0, 0.6667, 0.064], ["C", 0.0, 0.1667, 0.064], ["Si", 0.1667, 0.5, 0.1026], ["Si", 0.3333, 0.8333, 0.1026], ["Si", 0.1667, 1.0, 0.1026], ["Si", 0.3333, 0.3333, 0.1026], ["Si", 0.5, 0.6667, 0.1026], ["Si", 0.5, 0.1667, 0.1026], ["Si", 0.6667, 0.5, 0.1026], ["Si", 0.8333, 0.8333, 0.1026], ["Si", 0.6667, 1.0, 0.1026], ["Si", 0.8333, 0.3333, 0.1026], ["Si", 0.0, 0.6667, 0.1026], ["Si", 0.0, 0.1667, 0.1026], ["C", 0.1667, 0.6667, 0.1154], ["C", 0.3333, 0.0, 0.1154], ["C", 0.1667, 0.1667, 0.1154], ["C", 0.3333, 0.5, 0.1154], ["C", 0.5, 0.8333, 0.1154], ["C", 0.5, 0.3333, 0.1154], ["C", 0.6667, 0.6667, 0.1154], ["C", 0.8333, 0.0, 0.1154], ["C", 0.6667, 0.1667, 0.1154], ["C", 0.8333, 0.5, 0.1154], ["C", 0.0, 0.8333, 0.1154], ["C", 0.0, 0.3333, 0.1154], ["Si", 0.1667, 0.6667, 0.1539], ["Si", 0.3333, 0.0, 0.1539], ["Si", 0.1667, 0.1667, 0.1539], ["Si", 0.3333, 0.5, 0.1539], ["Si", 0.5, 0.8333, 0.1539], ["Si", 0.5, 0.3333, 0.1539], ["Si", 0.6667, 0.6667, 0.1539], ["Si", 0.8333, 0.0, 0.1539], ["Si", 0.6667, 0.1667, 0.1539], ["Si", 0.8333, 0.5, 0.1539], ["Si", 0.0, 0.8333, 0.1539], ["Si", 0.0, 0.3333, 0.1539], ["C", 1.0, 0.5, 0.1666], ["C", 0.1667, 0.8333, 0.1666], ["C", 0.0, 0.0, 0.1666], ["C", 0.1667, 0.3333, 0.1666], ["C", 0.3333, 0.6667, 0.1666], ["C", 0.3333, 0.1667, 0.1666], ["C", 0.5, 0.5, 0.1666], ["C", 0.6667, 0.8333, 0.1666], ["C", 0.5, 1.0, 0.1666], ["C", 0.6667, 0.3333, 0.1666], ["C", 0.8333, 0.6667, 0.1666], ["C", 0.8333, 0.1667, 0.1666], ["Si", 1.0, 0.5, 0.2051], ["Si", 0.1667, 0.8333, 0.2051], ["Si", 0.0, 0.0, 0.2051], ["Si", 0.1667, 0.3333, 0.2051], ["Si", 0.3333, 0.6667, 0.2051], ["Si", 0.3333, 0.1667, 0.2051], ["Si", 0.5, 0.5, 0.2051], ["Si", 0.6667, 0.8333, 0.2051], ["Si", 0.5, 1.0, 0.2051], ["Si", 0.6667, 0.3333, 0.2051], ["Si", 0.8333, 0.6667, 0.2051], ["Si", 0.8333, 0.1667, 0.2051], ["C", 0.1667, 0.6667, 0.218], ["C", 0.3333, 0.0, 0.218], ["C", 0.1667, 0.1667, 0.218], ["C", 0.3333, 0.5, 0.218], ["C", 0.5, 0.8333, 0.218], ["C", 0.5, 0.3333, 0.218], ["C", 0.6667, 0.6667, 0.218], ["C", 0.8333, 0.0, 0.218], ["C", 0.6667, 0.1667, 0.218], ["C", 0.8333, 0.5, 0.218], ["C", 0.0, 0.8333, 0.218], ["C", 0.0, 0.3333, 0.218], ["H", 0.1667, 0.6667, 0.2398], ["H", 0.3333, 0.0, 0.2398], ["H", 0.1667, 0.1667, 0.2398], ["H", 0.3333, 0.5, 0.2398], ["H", 0.5, 0.8333, 0.2398], ["H", 0.5, 0.3333, 0.2398], ["H", 0.6667, 0.6667, 0.2398], ["H", 0.8333, 0.0, 0.2398], ["H", 0.6667, 0.1667, 0.2398], ["H", 0.8333, 0.5, 0.2398], ["H", 0.0, 0.8333, 0.2398], ["H", 0.0, 0.3333, 0.2398], ["O", 0.7083, 0.8536, 0.5913], ["Ca", 0.5425, 0.7186, 0.6178], ["O", 0.6345, 0.8992, 0.6492], ["O", 0.1678, 0.3111, 0.5894], ["O", 0.7441, 0.0625, 0.86], ["O", 0.3708, 0.5503, 0.9227], ["O", 0.6483, 0.3236, 0.5909], ["Ca", 0.1302, 0.6701, 0.9438], ["O", 0.0919, 0.4537, 0.6429], ["Ca", 0.844, 0.0165, 0.6246], ["O", 0.0531, 0.6718, 0.6379], ["O", 0.6542, 0.8243, 0.9665], ["Ca", 0.483, 0.8248, 0.9397], ["O", 0.318, 0.0336, 0.7672], ["O", 0.998, 0.4833, 0.9681], ["O", 0.758, 0.6425, 0.8117], ["O", 0.9036, 0.1301, 0.9069], ["Ca", 0.8329, 0.9617, 0.9407], ["O", 0.5299, 0.1491, 0.6798], ["Ca", 0.4734, 0.2277, 0.8045], ["Si", 0.2692, 0.5684, 0.8994], ["O", 0.8169, 0.5863, 0.7518], ["Si", 0.7447, 0.0767, 0.8931], ["Ca", 0.5088, 0.2067, 0.9348], ["O", 0.8041, 0.4032, 0.7898], ["Ca", 0.5295, 0.3843, 0.6816], ["Si", 0.1603, 0.996, 0.9546], ["O", 0.6146, 0.015, 0.7417], ["Si", 0.7639, 0.5109, 0.9421], ["O", 0.3391, 0.3004, 0.9246], ["O", 0.0581, 0.0296, 0.7835], ["Ca", 0.7001, 0.2437, 0.8476], ["O", 0.9928, 0.5891, 0.7102], ["O", 0.3151, 0.672, 0.9673], ["O", 0.4931, 0.5079, 0.5926], ["O", 0.149, 0.5895, 0.8382], ["O", 0.6785, 0.3014, 0.7441], ["O", 0.3861, 0.7716, 0.755], ["O", 0.2954, 0.9337, 0.704], ["O", 0.4378, 0.7297, 0.8251], ["Si", 0.169, 0.1684, 0.602], ["Ca", 0.937, 0.3857, 0.6796], ["Ca", 0.9966, 0.8251, 0.6166], ["O", 0.8436, 0.1506, 0.9655], ["Si", 0.3457, 0.42, 0.9453], ["O", 0.2708, 0.7186, 0.905], ["Si", 0.7134, 0.5535, 0.8408], ["O", 0.3508, 0.578, 0.8697], ["Ca", 0.7483, 0.1765, 0.7735], ["O", 0.2685, 0.9683, 0.6526], ["O", 0.1966, 0.3504, 0.9645], ["O", 0.4942, 0.9943, 0.593], ["O", 0.5307, 0.5413, 0.6511], ["O", 0.8271, 0.6608, 0.5917], ["Ca", 0.6007, 0.8064, 0.8617], ["Ca", 0.1713, 0.2046, 0.8274], ["O", 0.1552, 0.1877, 0.6338], ["O", 0.5933, 0.1082, 0.808], ["Ca", 0.4692, 0.1144, 0.7325], ["Ca", 0.9752, 0.6037, 0.8105], ["O", 0.6436, 0.8017, 0.7668], ["Ca", 0.4722, 0.424, 0.883], ["O", 0.695, 0.3606, 0.964], ["Si", 0.9916, 0.5062, 0.6267], ["O", 0.1606, 0.8553, 0.9686], ["O", 0.3112, 0.167, 0.591], ["O", 0.6586, 0.6339, 0.8616], ["O", 0.8524, 0.5353, 0.8505], ["Ca", 0.5246, 0.597, 0.7946], ["O", 0.9597, 0.8065, 0.7222], ["Si", 0.2961, 0.5803, 0.8367], ["O", 0.9993, 0.4987, 0.5937], ["Si", 0.3505, 0.0572, 0.6795], ["O", 0.5591, 0.4171, 0.7754], ["O", 0.0202, 0.9994, 0.9682], ["O", 0.3338, 0.6609, 0.5947], ["Si", 0.1776, 0.9797, 0.7879], ["O", 0.7349, 0.5676, 0.6987], ["O", 0.5817, 0.7975, 0.7128], ["Ca", 0.6636, 0.4916, 0.6173], ["O", 0.0995, 0.8016, 0.7843], ["O", 0.8916, 0.1635, 0.6816], ["O", 0.4943, 0.0132, 0.9645], ["O", 0.5823, 0.3812, 0.84], ["O", 0.8258, 0.4062, 0.6394], ["Ca", 0.8682, 0.8163, 0.7681], ["O", 0.2924, 0.4513, 0.8185], ["Ca", 0.1868, 0.7847, 0.7395], ["Ca", 0.6539, 0.0156, 0.6886], ["Si", 0.7096, 0.4272, 0.7659], ["O", 0.9241, 0.88, 0.6574], ["O", 0.6453, 0.9101, 0.9047], ["Si", 0.554, 0.8377, 0.7433], ["O", 0.9038, 0.5412, 0.9232], ["Ca", 0.3094, 0.8387, 0.6193], ["O", 0.1674, 0.8452, 0.5903], ["O", 0.481, 0.4894, 0.9663], ["O", 0.2604, 0.2479, 0.866], ["O", 0.308, 0.1358, 0.9673], ["O", 0.1036, 0.4404, 0.9006], ["Ca", 0.0672, 0.7906, 0.6766], ["O", 0.2548, 0.0441, 0.8172], ["O", 0.8203, 0.6458, 0.9647], ["O", 0.831, 0.1644, 0.5931], ["O", 0.1415, 0.9817, 0.9229], ["O", 0.0208, 0.0228, 0.5909], ["O", 0.6885, 0.1897, 0.9013], ["Ca", 0.0221, 0.5893, 0.8812], ["Ca", 0.9109, 0.3204, 0.9335], ["Ca", 0.1338, 0.1701, 0.9011], ["O", 0.6307, 0.4566, 0.9215], ["Ca", 0.4105, 0.8885, 0.7973], ["O", 0.3087, 0.1799, 0.6892], ["Ca", 0.6934, 0.7462, 0.6777], ["Ca", 0.2811, 0.4474, 0.6257], ["Si", 0.8697, 0.6303, 0.7196], ["Ca", 0.0649, 0.1057, 0.6759], ["Ca", 0.663, 0.1741, 0.6179]]}, "definitions": "The barrier for holes is the channel's valence edge less the insulator's, and that for electrons is the insulator's conduction edge less the channel's. By our own rule, the glass's valence edge passes over one filled level for every 20 anions, which in oxides usually puts it 0.2 to 0.7 eV under the highest, and with nitrogen can put it further. Its conduction edge passes over up to as many empty levels that are spread over fewer than ten atoms.", "run_times": ["r²SCAN and HSE06 on the channel's crystal (8 atoms): 8 s on 16 vCPUs (Intel Xeon).", "melt, quench and vibrations of the glass with PET-MAD, 6 runs (115 atoms): 1,193 to 2,113 s each on 4 vCPUs (Intel Xeon).", "r²SCAN relaxation of the glass in the DFT code, 6 runs (115 atoms): 186 to 749 s each on 16 vCPUs (AMD EPYC).", "levels of the glass in the DFT code, once with HSE06 and twice with dielectric-dependent PBE0, 6 runs (115 atoms): 310 to 515 s each on 16 vCPUs (AMD EPYC).", "melt and quench of the insulator on the channel with PET-MAD, 10 runs (286 atoms): 1,380 to 2,929 s each on 16 vCPUs (AMD EPYC).", "r²SCAN relaxation of the stack in the DFT code, 10 runs (382 atoms): 188 to 644 s each on 16 vCPUs (AMD EPYC, Intel Xeon)."]}